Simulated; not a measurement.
{"formula": "Ni2AlO2(BO3)", "space_group": "Pbam", "property": "altermagnetism and spin splitting", "method": {"name": "r²SCAN+U (U = 2.4 eV on Ni)", "program": "dft", "known_error": "Its classing of a given order agreed with a second analysis for all 137 antiferromagnets in our tests, and r²SCAN overstated the largest splitting by 40% in the one metal that we set against photoemission (Yang et al., arXiv:2405.12575)."}, "notes": ["The remaining notes are on the crystal's structure and ground state.", "In our tests on oxides of divalent Mn or Ni, the gap in r²SCAN with a U was mostly too narrow, by up to 1.8 eV.", "r²SCAN+U can choose the wrong magnetic order, or give one to a crystal that really has none."], "structure": {"cell": {"a": 9.232, "b": 12.014, "c": 2.891}, "sites": [["Ni", "2a", 0, 0, 0], ["Ni", "2d", 0, 0.5, 0.5], ["Ni", "4g", 0.0041, 0.2799, 0], ["Al", "4h", 0.2384, 0.8857, 0.5], ["B", "4h", 0.2328, 0.139, 0.5], ["O", "4g", 0.1147, 0.8569, 0], ["O", "4g", 0.1278, 0.4215, 0], ["O", "4h", 0.1192, 0.6402, 0.5], ["O", "4h", 0.1573, 0.0394, 0.5], ["O", "4h", 0.1611, 0.2397, 0.5]], "relaxed_in": "r²SCAN+U (U = 2.4 eV on Ni)", "starting_structure": "a calculated one from the Materials Project"}, "values": {"is_altermagnet": true, "largest_spin_moment_within_a_sphere_μB": 1.69, "wave_type": "d", "mean_splitting_in_the_top_1_eV_of_filled_states_eV": 0.008, "mean_splitting_in_the_bottom_1_eV_of_empty_states_eV": 0.002, "largest_splitting_in_those_filled_states_eV": 0.074, "is_clearly_below_other_sorts_of_order": true, "best_other_order_less_best_altermagnet_meV_per_magnetic_atom": 1.3}, "ground_state": {"method": "r²SCAN+U", "program": "dft", "energy_above_hull_meV_per_atom": 0, "magnetic_order": "antiferromagnetic"}, "notes_on_the_results": {"notes": ["In the calculated order, spins are parallel out to 4.43 Å, and opposed in all of the Ni3–Ni3 pairs at 4.67 Å and in all of the Ni1–Ni2 pairs at 4.84 Å. An element's sites are numbered as they come in the structure. The real crystal's pattern can be another.", "It is an altermagnet, of d-wave type. No translation or inversion takes one spin's atoms to the other's, but a twofold screw rotation does. So the two spins' bands are split, with a sign that changes across two surfaces through Γ. Of the orders that were searched, the best that isn't an altermagnet lies 1.8 meV per Ni higher. An order that alternates from cell to cell is no altermagnet. For each of the 7 distinct ways to double the cell, the one that is most like this order was also run, with no atom moved from this order's own relaxed structure. The lowest of those, which alternates across the (010) planes, lies 1.3 meV per Ni higher. The energy that is given for the best other order counts the lowest of the doubled cells too.", "The splittings leave out spin–orbit coupling, and are between each band and the same band of the other spin at its k-point. A mean splitting is over a mesh of 251 k-points that is skewed to keep off the planes where symmetry allows no splitting. The largest splitting found in the top 1 eV of the filled states is 0.074 eV, between −0.87 and −0.80 eV from the valence top, at a point near k = (0.12, 0.33, 0.07). Bands are paired in order of energy, which understates a splitting where they cross. Here k is in the reciprocal axes of the conventional cell."]}, "run_times": {"this_property": ["r²SCAN+U single point with band energies (36 atoms, 120 k-points, bands at 125 k-points, spin-polarised): 63 s on 16 vCPUs (AMD EPYC).", "r²SCAN+U single point, 8 runs (spin-polarised): from 19 s (36 atoms, 80 k-points) to 89 s (72 atoms, 40 k-points) on 16 vCPUs (AMD EPYC), summing to 8.8 min.", "Together these used 2.6 vCPU-hours."]}}